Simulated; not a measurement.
{"formula": "YHfNi2", "space_group": "P4/mmm", "property": "Bader charges", "method": {"name": "r²SCAN, with Bader's analysis of the density", "program": "our DFT code", "known_error": "In our tests on over 100 crystals, our DFT code's and VASP's mean charges of an element differed by 0.01 e in the median, and by about 0.3 e at most, in perchlorates, where our DFT code's match a calculation with all the electrons."}, "notes": ["A Bader charge is not an oxidation state: in a salt it's usually smaller, and in an alloy it also counts how the atoms share the space.", "Our own script averages the atoms' charges, and gives any maximum of the density on a bond between two like atoms of a non-metal or metalloid to those atoms.", "Electrons between the atoms, as in an electride, count as an atom's unless the density has a maximum there.", "The values leave out spin–orbit coupling."], "structure": {"cell": {"a": 3.224, "c": 6.737}, "sites": [["Y", "1a", 0, 0, 0], ["Hf", "1b", 0, 0, 0.5], ["Ni", "2h", 0.5, 0.5, 0.2952]], "relaxed_in": "r²SCAN", "starting_structure": "a calculated one from the Alexandria database"}, "values": {"mean_charges_e": {"Y": 1.48, "Hf": 1.44, "Ni": -1.46}, "mean_basin_volumes_Å3": {"Y": 16.1, "Hf": 14.0, "Ni": 20.0}}, "ground_state": {"method": "r²SCAN", "program": "our DFT code", "energy_above_hull_meV_per_atom": 54, "magnetic_order": "none"}, "run_times": {"this_property": ["Our DFT code, r²SCAN single point with Bader charges (4 atoms, 3,072 k-points): 25 s on 4 vCPUs (AMD EPYC)."]}}